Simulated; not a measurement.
{"formula": "Ni3PtO2(BO3)2", "space_group": "C2/m", "property": "effective masses", "method": {"name": "r²SCAN+U without spin–orbit coupling or phonons, as the bare bands' conductivity masses, averaged over each edge's carriers at 300 K", "program": "The DFT code and BoltzTraP2 26.3.1"}, "notes": ["A carrier's mass is the harmonic mean over directions.", "The distance to the next band is the least at one k-point, among the states within 0.1 eV of the edge.", "Spin–orbit coupling on its heavy atoms can change the masses markedly.", "The moments are held in their order, which a real crystal may have lost at 300 K. Another order, even of nearly the same energy, can halve or double a heavy mass.", "Values are capped at 50 mₑ. A heavier mass is only rough, and the interpolation's noise can make it far too light.", "These masses can depend strongly on the U, and with the same U two codes differed by a quarter in one of our tests. Real carriers in such a crystal may hop as small polarons, which are left out.", "The remaining notes are on the crystal's structure and ground state.", "In our tests on oxides of divalent Mn or Ni, the gap in r²SCAN with a U was mostly too narrow, by up to 1.8 eV.", "r²SCAN+U can choose the wrong magnetic order, or give one to a crystal that really has none."], "caution": "Some of these results are doubtful; see the notes after them.", "values": {"electron_mass_mₑ": 14, "electron_masses_by_direction_mₑ": {"along b": 5.0, "at 7° from [10−1]": "over 50", "at 24° from the normal to the ab plane": "over 50"}, "electron_density_of_states_mass_mₑ": 16, "effective_density_of_conduction_states_at_300_K_per_cm3": 1.7e+21, "distance_to_the_next_conduction_band_of_its_spin_eV": 0.0, "hole_mass_mₑ": 6.7, "hole_masses_by_direction_mₑ": {"at 17° from [101]": 3.4, "along b": 11, "at 33° from c": 15}, "hole_density_of_states_mass_mₑ": 10, "effective_density_of_valence_states_at_300_K_per_cm3": 8.3e+20, "distance_to_the_next_valence_band_of_its_spin_eV": 0.0}, "structure": {"cell": {"a": 16.596, "b": 3.111, "c": 5.221, "beta": 90.97}, "sites": [["Ni", "2a", 0, 0, 0], ["Ni", "4i", 0.1834, 0, 0.344], ["Pt", "2d", 0, 0.5, 0.5], ["B", "4i", 0.3488, 0, 0.1494], ["O", "4i", 0.0589, 0, 0.3418], ["O", "4i", 0.3074, 0, 0.373], ["O", "4i", 0.3203, 0, 0.9087], ["O", "4i", 0.4359, 0, 0.1693]], "relaxed_in": "r²SCAN+U (U = 2.4 eV on Ni)", "starting_structure": "a guess, made by putting other elements into another crystal's structure, and relaxing or resizing it with learned potentials"}, "ground_state": {"method": "r²SCAN+U", "program": "dft", "energy_above_hull_meV_per_atom": 0, "magnetic_order": "antiferromagnetic"}, "notes_on_the_results": {"notes": ["Electrons: 4.97 mₑ along b, 110 at 7° from [10−1] and 120 at 24° from the normal to the ab plane, with a harmonic mean of 13.7. Their density-of-states mass, with all bands and valleys, is 16.4 mₑ. At the edge's own wavevector, the next band of its spin lies 0.05 eV higher. Among the states within 0.1 eV of the edge, that vertical distance falls to zero.", "The magnetic cell is twice as large as the crystal's primitive cell. That folds the bands, so the next band can be the same one, brought from another wavevector."], "on_the_method": {"known_error": "We have no test on magnets or on bands as narrow as its electrons' and holes', whose masses depend strongly on the functional and the U, and whose real carriers often hop as small polarons."}}, "run_times": {"this_property": ["r²SCAN+U single point with band energies, 6 runs (28 atoms, 144 k-points, spin-polarised): from 29 s (bands at 2 k-points) to 1.7 min (bands at 320 k-points) on 16 vCPUs (AMD EPYC), summing to 7.1 min.", "BoltzTraP2, band interpolation and Boltzmann transport (28 atoms, 22 bands, 581 irreducible k-points): 12 s on 4 vCPUs (AMD EPYC).", "Together these used 1.9 vCPU-hours."]}}